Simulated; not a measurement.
{"formula": "Ti2CN", "space_group": "P4/mmm", "property": "plasma frequency and Fermi velocity", "method": {"name": "r²SCAN", "program": "The DFT code and BoltzTraP2 26.3.1", "known_error": "In our tests on 28 metals, its plasma frequencies missed the measured ones by 13% in the median and were mostly too high, most of all in the magnets Fe and FeSn, at 1.7 and 2.6 times the measured."}, "notes": ["BoltzTraP2 interpolated the bands from 432 irreducible k-points. The sums over the Fermi surface are at 300 K, without spin–orbit coupling. The plasma frequency is Drude's, unscreened. All electrons are taken to have one mean free path λ, which isn't calculated. Correlations that make electrons heavier are left out."], "caution": "The crystal's structure or ground state is in some doubt; see the notes after the results.", "values": {"plasma_frequency_eV": 5.91, "rms_fermi_velocity_1e5_m_per_s": 6.48, "resistivity_times_mean_free_path_1e-16_ohm_m2": 9.4, "lowest_plasma_frequency_eV": 5.78, "highest_plasma_frequency_eV": 6.18, "resistivity_times_mean_free_path_along_best_axis_1e-16_ohm_m2": 9.07, "resistivity_times_mean_free_path_along_worst_axis_1e-16_ohm_m2": 9.58}, "structure": {"cell": {"a": 3.025, "c": 4.275}, "sites": [["Ti", "1a", 0, 0, 0], ["Ti", "1d", 0.5, 0.5, 0.5], ["C", "1b", 0, 0, 0.5], ["N", "1c", 0.5, 0.5, 0]], "relaxed_in": "r²SCAN", "starting_structure": "an ordered model of a disordered alloy, made by putting other elements into a structure from the Materials Project or the Crystallography Open Database and relaxing it with the learned potential PET-OMat"}, "ground_state": {"method": "r²SCAN", "program": "dft", "energy_above_hull_meV_per_atom": 6, "magnetic_order": "none"}, "notes_on_the_results": {"notes": ["The plasma frequency is 5.78 eV in the ab plane and 6.18 along c, with a root mean square of 5.91.", "The resistivity times λ is 9.58 × 10⁻¹⁶ Ω m² in the ab plane and 9.07 along c, with a harmonic mean of 9.40.", "The remaining notes are on the crystal's structure and ground state.", "The crystal lies 6 meV per atom above another structure of this formula, one from our own calculations in space group I4_1/amd."]}, "run_times": {"this_property": ["r²SCAN single point with band energies, 3 runs (4 atoms, 1,134 k-points): from 5 s (bands at 320 k-points) to 8 s (bands at 180 k-points) on 4 vCPUs (AMD EPYC), summing to 20 s.", "BoltzTraP2, band interpolation and Boltzmann transport, 2 runs (4 atoms, 6 bands): 10 s (180 irreducible k-points) and 11 s (432 irreducible k-points) on 4 vCPUs (AMD EPYC).", "Together these used 2.7 vCPU-minutes."]}}